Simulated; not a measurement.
{"material": "amorphous SiO₂/largely crystalline HfO₂ with an oxide layer of 75% Pr and 25% P", "family": "dipole layers between amorphous silica and largely crystalline hafnia", "design": {"dopant": "Pr", "codopant": "P", "share": 25}, "added_cations_1e14_per_cm2": {"P": 1.81, "Pr": 5.44}, "method": "Learned potentials made this structure. NEP89 quenched the two films, and PET-MAD relaxed them, and then, with every mass set to 25 u, melted the middle of the stack at 5000 K, held it at 3200 K for 4.5 ps, cooled it to 1400 K in 9 ps and then to 100 K, and relaxed it. r²SCAN in our DFT code at 500 eV (PAW, Γ point, dipole correction) then relaxed it for up to 12 steps, towards 0.12 eV/Å. Atoms tagged 0 stayed where the potentials put them, and those tagged 2 moved as one body. The undoped stacks' and crystalline oxides' values were calculated beforehand in our DFT code, with the same PAW files. A threshold shift is the vacuum step of a blank, which is the same stack with a layer of HfO₂, less this stack's. The learned potential is poor for open 4f shells, so it melted La in place of Pr, and only the DFT relaxation tells the two apart. There Pr is trivalent, with its 4f electrons held in the core, so their levels are left out of the gap. In trials with P alone, no chain of bonds joined the silica to the hafnia in 3 of 16 cells. The shift of such a cell is that of two separate faces with the oxide between them, and not of a bonded gate stack.", "check_against_measurements": "This method missed its check: for six elements, differences between mean shifts were 0.32 V off, where 0.25 was allowed and predicting no change gives 0.44. That supports a large change's direction, and not its size. The other quantities are unchecked. No measured shift was compared for P. No measured shift was compared for Pr.", "limits": "There is no silicon channel, gate metal or fixed charge, and the layer was put at the interface by hand. The potentials have no explicit long-range electrostatics. PET-MAD's energies favour large dipoles more than r²SCAN's do, so it probably exaggerates differences between layers. The slab's free faces can set its gap. The melt's height is fixed by an assumed volume for each oxide, which the added thickness mostly repeats.", "note": "This is one small glass. Its step scatters from glass to glass by 0.6 to 1.2 V, depending on the layer, so only the mean of many is a prediction. A state's shares are as our DFT code divides it among the atoms, and another division would give other shares.", "caution": "Some of these results are doubtful; see the notes after them.", "zero_of_the_shifts": "The blank only adds HfO₂ to HfO₂, which should shift nothing, yet its vacuum step lies 0.26 ± 0.05 V from that of the stack with no layer, for an unknown cause. So the zero of these shifts is unsure by about that much, and those from the blank were mostly more negative than the measured ones.", "threshold_shift_of_all_cells_V": {"mean": -0.484, "standard_error": 0.085, "cells": 127, "mean_from_the_stack_with_no_layer": -0.223}, "r2SCAN": {"vacuum_step_hafnia_less_silica_eV": 0.162, "slab_gap_eV": 3.784, "highest_filled_state_shares": {"Si": 0.0, "O": 0.95, "Hf": 0.05, "Pr": 0.0, "P": 0.0}, "lowest_empty_state_shares": {"Si": 0.22, "O": 0.67, "Hf": 0.06, "Pr": 0.05, "P": 0.0}, "threshold_shift_V": -2.184, "largest_force_left_eV_per_angstrom": 0.066, "dopants": {"P": {"effective_coordination_number": 3.87, "oxygen_bond_angstrom": 1.538, "share_of_its_oxygens_on_Si": 0.14, "share_of_its_oxygens_on_Hf": 0.14}, "Pr": {"effective_coordination_number": 5.33, "oxygen_bond_angstrom": 2.378, "share_of_its_oxygens_on_Si": 0.31, "share_of_its_oxygens_on_Hf": 0.69}}, "Si_O_Si_bridges": 42, "oxygens_on_one_Si": 12, "O_O_bonds": 0}, "structure_from_the_learned_potentials": {"cell_angstrom": [10.5, 10.5, 30.0], "elements": "Si O Si O Si O Si Si O O O Si O Si O O O Si O O O O Si O Si O O O O Si O O O O O O Si Si Si Si Si O O O O O Si O O O O O O O O O Si O O O Si Si O O O Si O Si O O Si Si O O Hf Hf O O Hf O Hf O O O O Hf Hf O Hf O Hf O O Hf O O O O O Hf O Hf O O O O Hf O O O O Hf O O Hf O O Hf Hf O O Hf O Hf Hf O Hf O O O Hf O O O Hf O O O O O O Hf Hf O O Pr O P O Pr O O O O Pr O O O P O Pr Pr O O Pr O", "tags": "0101000011111101111111011001100100101110100001111000001000010100110100101212211221211221122211122111212111112212111122111222121212212212221212221111111111111111111111", "positions_angstrom": [[3.743, 9.258, 7.545], [3.274, 2.146, 11.019], [0.996, 9.025, 6.703], [5.108, 0.404, 10.494], [5.669, 6.847, 7.711], [3.729, 0.395, 7.758], [1.188, 6.043, 6.384], [9.689, 3.949, 6.152], [9.686, 0.861, 13.265], [1.319, 8.135, 10.671], [9.652, 3.982, 12.664], [8.709, 1.214, 9.65], [1.574, 7.89, 13.285], [3.785, 6.197, 12.416], [6.398, 7.084, 9.136], [0.21, 8.65, 16.932], [8.691, 4.282, 15.205], [9.443, 9.701, 16.92], [0.167, 4.442, 10.176], [8.597, 0.04, 10.843], [3.468, 5.71, 13.947], [4.918, 9.582, 14.106], [3.985, 4.706, 6.505], [1.577, 3.279, 16.941], [10.175, 3.323, 11.26], [5.349, 4.508, 5.58], [6.988, 3.467, 7.413], [8.951, 2.543, 10.536], [2.306, 0.311, 12.808], [10.188, 5.199, 8.818], [9.614, 4.097, 7.78], [9.374, 8.789, 12.717], [8.946, 6.193, 9.103], [3.477, 3.138, 6.744], [4.116, 7.782, 12.413], [4.702, 2.614, 8.825], [6.233, 4.29, 11.69], [8.997, 7.272, 12.402], [4.737, 1.96, 10.342], [4.295, 1.884, 7.441], [8.515, 4.625, 13.658], [2.595, 9.152, 6.396], [4.532, 5.652, 7.756], [8.241, 4.316, 5.447], [0.747, 9.041, 8.314], [0.842, 2.251, 11.638], [1.289, 7.128, 11.906], [7.295, 10.162, 13.218], [10.296, 6.514, 11.859], [8.18, 1.117, 6.409], [0.695, 7.567, 6.037], [9.844, 1.242, 8.418], [0.072, 10.287, 6.215], [0.232, 5.026, 5.566], [1.785, 0.13, 10.202], [2.716, 5.594, 5.98], [6.854, 4.629, 6.262], [5.634, 1.477, 6.628], [7.288, 1.22, 8.82], [5.761, 2.842, 11.234], [9.772, 1.103, 6.767], [8.771, 10.312, 12.53], [5.046, 8.304, 7.208], [3.22, 8.6, 8.938], [7.187, 4.916, 10.531], [7.599, 6.35, 9.952], [6.85, 6.189, 6.772], [1.781, 9.142, 9.551], [0.929, 5.877, 7.995], [10.278, 2.436, 5.968], [2.055, 1.179, 11.42], [7.044, 1.832, 7.324], [3.956, 2.547, 16.323], [3.025, 3.112, 22.54], [5.535, 8.364, 19.17], [1.776, 6.603, 24.126], [5.879, 4.858, 24.55], [1.641, 8.331, 20.716], [2.675, 10.204, 20.398], [0.629, 4.854, 24.553], [1.776, 3.106, 24.126], [4.069, 3.402, 18.892], [8.274, 3.105, 22.541], [6.813, 6.734, 18.759], [8.31, 9.002, 15.954], [9.688, 8.354, 23.022], [7.026, 3.106, 24.127], [3.787, 9.627, 18.553], [2.926, 3.08, 20.498], [0.632, 8.354, 24.547], [4.438, 8.358, 23.022], [5.553, 10.107, 22.737], [4.337, 6.555, 18.911], [5.54, 4.831, 19.099], [6.976, 4.858, 20.506], [0.631, 1.356, 24.549], [8.273, 6.609, 22.54], [9.052, 9.641, 18.554], [3.16, 7.507, 15.677], [6.454, 9.774, 15.469], [3.072, 4.859, 24.499], [8.144, 6.547, 20.4], [0.302, 6.602, 22.737], [2.248, 10.029, 15.57], [4.217, 8.385, 20.83], [5.858, 8.62, 16.961], [8.052, 10.005, 20.394], [9.44, 8.402, 20.874], [0.304, 3.106, 22.736], [3.022, 10.105, 22.539], [9.708, 0.713, 16.416], [9.689, 4.854, 23.023], [6.773, 2.64, 19.136], [9.467, 6.695, 18.782], [2.302, 8.856, 17.282], [6.452, 0.967, 16.344], [8.323, 1.359, 24.498], [1.775, 10.104, 24.124], [0.178, 8.326, 19.25], [1.37, 9.92, 18.727], [4.996, 5.324, 11.841], [9.689, 1.356, 23.023], [5.88, 1.356, 24.552], [7.024, 6.607, 24.125], [8.299, 3.198, 20.353], [3.073, 8.356, 24.497], [2.938, 6.644, 20.385], [3.073, 1.358, 24.492], [6.412, 10.257, 19.315], [8.32, 4.857, 24.495], [4.438, 4.857, 23.023], [6.53, 4.565, 17.325], [8.324, 8.357, 24.499], [8.273, 10.108, 22.541], [2.971, 9.179, 13.917], [5.552, 3.106, 22.738], [3.023, 6.606, 22.54], [5.881, 8.359, 24.549], [2.275, 3.242, 14.583], [0.3, 10.105, 22.737], [6.951, 8.245, 20.691], [4.441, 1.356, 23.021], [7.027, 10.106, 24.128], [5.552, 6.608, 22.735], [9.317, 3.356, 18.61], [4.99, 1.35, 18.278], [7.804, 7.36, 11.247], [3.864, 6.159, 15.372], [1.83, 4.85, 20.193], [7.407, 6.538, 16.588], [5.347, 6.272, 15.443], [1.742, 1.511, 20.289], [4.255, 4.93, 20.955], [2.383, 5.944, 11.65], [7.956, 2.704, 16.9], [3.225, 5.03, 16.264], [1.773, 7.164, 18.449], [7.058, 4.171, 13.073], [2.788, 3.43, 16.006], [8.462, 6.31, 13.602], [0.486, 4.874, 18.432], [5.816, 9.245, 11.683], [8.96, 1.304, 20.827], [9.476, 4.891, 20.887], [0.763, 1.404, 14.748], [4.188, 1.273, 20.82]]}, "structure_after_r2SCAN": {"cell_angstrom": [10.5, 10.5, 30.0], "elements": "Si O Si O Si O Si Si O O O Si O Si O O O Si O O O O Si O Si O O O O Si O O O O O O Si Si Si Si Si O O O O O Si O O O O O O O O O Si O O O Si Si O O O Si O Si O O Si Si O O Hf Hf O O Hf O Hf O O O O Hf Hf O Hf O Hf O O Hf O O O O O Hf O Hf O O O O Hf O O O O Hf O O Hf O O Hf Hf O O Hf O Hf Hf O Hf O O O Hf O O O Hf O O O O O O Hf Hf O O Pr O P O Pr O O O O Pr O O O P O Pr Pr O O Pr O", "tags": "0101000011111101111111011001100100101110100001111000001000010100110100101212211221211221122211122111212111112212111122111222121212212212221212221111111111111111111111", "positions_angstrom": [[3.743, 9.258, 7.545], [3.352, 2.168, 11.046], [0.996, 9.025, 6.703], [5.081, 0.352, 10.362], [5.669, 6.847, 7.711], [3.729, 0.395, 7.758], [1.188, 6.043, 6.384], [9.689, 3.949, 6.152], [9.694, 0.929, 13.112], [1.308, 8.309, 10.712], [9.664, 4.025, 12.584], [8.712, 1.217, 9.633], [1.586, 7.73, 13.191], [3.766, 6.135, 12.087], [6.398, 7.084, 9.136], [0.182, 8.623, 16.487], [8.722, 4.38, 15.099], [9.417, 9.672, 16.518], [0.19, 4.422, 10.133], [8.633, 0.001, 10.747], [3.437, 5.645, 13.607], [4.921, 9.512, 13.757], [3.985, 4.706, 6.505], [1.534, 3.381, 16.601], [10.188, 3.317, 11.217], [5.349, 4.508, 5.58], [6.988, 3.467, 7.413], [8.949, 2.543, 10.514], [2.262, 0.254, 12.637], [10.188, 5.199, 8.818], [9.614, 4.097, 7.78], [9.444, 8.823, 12.638], [8.946, 6.193, 9.103], [3.477, 3.138, 6.744], [4.127, 7.71, 12.092], [4.702, 2.614, 8.825], [6.254, 4.241, 11.59], [9.034, 7.324, 12.32], [4.782, 1.919, 10.325], [4.295, 1.884, 7.441], [8.532, 4.683, 13.552], [2.595, 9.152, 6.396], [4.532, 5.652, 7.756], [8.241, 4.316, 5.447], [0.747, 9.041, 8.314], [0.88, 2.274, 11.541], [1.278, 7.102, 11.758], [7.314, 10.148, 13.05], [10.266, 6.542, 11.661], [8.18, 1.117, 6.409], [0.695, 7.567, 6.037], [9.844, 1.242, 8.418], [0.072, 10.287, 6.215], [0.232, 5.026, 5.566], [1.843, 0.245, 10.032], [2.716, 5.594, 5.98], [6.854, 4.629, 6.262], [5.634, 1.477, 6.628], [7.288, 1.22, 8.82], [5.885, 2.746, 11.181], [9.772, 1.103, 6.767], [8.809, 10.33, 12.432], [5.046, 8.304, 7.208], [3.22, 8.6, 8.938], [7.237, 4.891, 10.468], [7.605, 6.349, 9.943], [6.85, 6.189, 6.772], [1.797, 9.21, 9.527], [0.929, 5.877, 7.995], [10.278, 2.436, 5.968], [2.09, 1.216, 11.32], [7.044, 1.832, 7.324], [3.771, 2.376, 15.922], [2.929, 3.054, 22.078], [5.454, 8.318, 18.772], [1.68, 6.546, 23.665], [5.783, 4.801, 24.088], [1.54, 8.252, 20.284], [2.579, 10.143, 19.97], [0.533, 4.797, 24.091], [1.68, 3.048, 23.665], [3.973, 3.351, 18.444], [8.178, 3.048, 22.079], [6.675, 6.659, 18.391], [8.282, 8.973, 15.564], [9.592, 8.296, 22.56], [6.93, 3.049, 23.665], [3.719, 9.582, 18.123], [2.818, 3.02, 20.04], [0.536, 8.297, 24.085], [4.342, 8.3, 22.56], [5.457, 10.05, 22.275], [4.216, 6.52, 18.45], [5.433, 4.79, 18.666], [6.882, 4.784, 20.075], [0.535, 1.299, 24.088], [8.177, 6.552, 22.078], [8.995, 9.587, 18.128], [3.24, 7.43, 15.356], [6.43, 9.736, 15.154], [2.976, 4.802, 24.037], [8.03, 6.485, 19.964], [0.206, 6.545, 22.275], [2.281, 9.962, 15.272], [4.115, 8.331, 20.388], [5.84, 8.527, 16.584], [7.973, 9.949, 19.954], [9.345, 8.322, 20.417], [0.208, 3.049, 22.274], [2.926, 10.048, 22.077], [9.675, 0.703, 16.068], [9.593, 4.797, 22.562], [6.68, 2.574, 18.685], [9.307, 6.652, 18.26], [2.268, 8.724, 16.924], [6.357, 0.922, 16.008], [8.227, 1.302, 24.036], [1.679, 10.047, 23.662], [0.082, 8.253, 18.813], [1.297, 9.827, 18.32], [4.956, 5.206, 11.55], [9.593, 1.299, 22.561], [5.784, 1.299, 24.09], [6.928, 6.55, 23.664], [8.194, 3.124, 19.908], [2.977, 8.299, 24.035], [2.832, 6.571, 19.938], [2.977, 1.301, 24.03], [6.335, 10.205, 18.895], [8.224, 4.8, 24.033], [4.342, 4.8, 22.561], [6.433, 4.529, 16.9], [8.228, 8.299, 24.037], [8.177, 10.05, 22.079], [2.98, 9.092, 13.652], [5.456, 3.049, 22.276], [2.927, 6.549, 22.078], [5.785, 8.302, 24.088], [2.178, 3.308, 14.244], [0.204, 10.048, 22.275], [6.862, 8.197, 20.275], [4.345, 1.299, 22.559], [6.931, 10.049, 23.666], [5.456, 6.551, 22.274], [9.241, 3.218, 18.192], [4.882, 1.288, 17.905], [7.791, 7.392, 11.207], [3.948, 6.097, 14.993], [1.736, 4.783, 19.779], [7.407, 6.522, 16.269], [5.429, 6.249, 14.936], [1.647, 1.45, 19.832], [4.168, 4.882, 20.491], [2.351, 5.957, 11.318], [7.826, 2.676, 16.524], [3.401, 4.942, 15.912], [1.64, 7.052, 18.031], [7.06, 4.232, 12.99], [2.742, 3.435, 15.653], [8.505, 6.362, 13.511], [0.308, 4.825, 18.085], [5.864, 9.178, 11.535], [8.872, 1.243, 20.381], [9.395, 4.842, 20.385], [0.878, 1.329, 14.589], [4.095, 1.214, 20.341]]}, "notes_on_the_results": {"known_limit": "Where our DFT code holds a lanthanide's 4f shell in the core, it uses pslibrary's PAW files with an added f projector. That projector was set by agreement with VASP, so a repeat in VASP isn't wholly independent. "}, "run_times": ["melt and quench of 2 cells with the learned potential PET-MAD, 64 runs (166 atoms): 2,110 to 5,185 s each on 4 vCPUs (AMD EPYC, Intel Xeon).", "r²SCAN relaxation in our DFT code, 127 runs (166 atoms): 153 to 1,042 s each on 16 vCPUs (AMD EPYC, Intel Xeon).", "HSE06 single point in our DFT code, 4 runs (166 atoms): 473 to 722 s each on 16 vCPUs (AMD EPYC)."]}